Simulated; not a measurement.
{"formula": "Ca2Rh4Sn3Ge", "space_group": "P-4m2", "property": "band gap", "method": {"name": "HSE06, without phonons or spin–orbit coupling", "program": "dft", "known_error": "In our tests HSE06 closed several narrow gaps, of up to 0.3 eV, and an optical one of 0.75 eV. A zero can also be false where the real crystal has a lower symmetry."}, "values": {"band_gap_eV": 0.0, "band_gap_with_spin_orbit_eV": null}, "structure": {"cell": {"a": 4.399, "c": 10.611}, "sites": [["Ca", "2g", 0, 0.5, 0.2511], ["Rh", "1a", 0, 0, 0], ["Rh", "1b", 0.5, 0.5, 0], ["Rh", "2g", 0, 0.5, 0.6238], ["Sn", "1c", 0.5, 0.5, 0.5], ["Sn", "2g", 0, 0.5, 0.8687], ["Ge", "1d", 0, 0, 0.5]], "relaxed_in": "r²SCAN", "starting_structure": "a calculated one from the Alexandria database"}, "ground_state": {"method": "r²SCAN", "program": "dft", "energy_above_hull_meV_per_atom": 58, "band_gap_eV": 0.0, "band_gap_with_spin_orbit_eV": 0.0, "magnetic_order": "none"}, "notes_on_the_results": {"notes": ["HSE06 with spin–orbit coupling wasn't run, since so plain a metal would have no gap with it either."]}, "run_times": {"this_property": ["HSE06 single point with band energies (10 atoms, 72 k-points, bands at 6 k-points): 36 s on 16 vCPUs (AMD EPYC)."]}}